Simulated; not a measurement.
{"formula": "Sr4Pt2Au", "space_group": "R-3m", "property": "relaxed structure and formation energy", "method": {"name": "r²SCAN", "program": "our DFT code", "known_error": "On alloys and other crystals with few anions or none in our tests, it missed measured formation enthalpies by 0.05 eV per atom and volumes by 1.5% on average. Its competing phases and elements may have used any of our builds. Put on one zero, their energies agreed within 0.13 meV per atom in nine of ten, but about one magnetic run in fifty ended in another state."}, "notes": ["A learned potential took the relaxation's first steps, and DFT finished it. No distortion of lower symmetry was looked for, except any that an order of spins or orbitals brings, so the crystal may be unstable against one.", "The values with spin–orbit coupling rest on a further run, with no atom moved. All the others leave it out. In our tests on six compounds, our DFT code and VASP differed by 0.01 eV per atom on average in the coupling's effect on the formation energy.", "The hull is built from a list of measured and predicted phases of these elements, in the same method. Most of those were relaxed by a learned potential and then loosely by DFT, which in a few left the potential's cell as it was.", "In our tests the cohesive energies of 22 transition metals missed by 0.4 eV per atom on average, and a compound carries its elements' errors in proportion.", "The states at the Fermi level are averaged over about 0.1 eV.", "A label such as Sr1 counts that element's sites, in the structure's order.", "The formation energy is relative to fcc Sr (ferromagnetic in r²SCAN, unlike the real metal; the moments lower that metal by about 8 meV per Sr atom), fcc Pt and fcc Au.", "Our list of phases has no other structure of this formula, so none was compared."], "structure": {"cell": {"a": 5.229, "c": 25.765}, "sites": [["Sr", "6c", 0, 0, 0.1257], ["Sr", "6c", 0, 0, 0.376], ["Pt", "6c", 0, 0, 0.249], ["Au", "3a", 0, 0, 0]], "relaxed_in": "r²SCAN", "before_relaxation": {"source": "a calculated one from the Alexandria database", "space_group": "R-3m", "cell": {"a": 5.271, "c": 25.963}, "sites": [["Sr", "6c", 0, 0, 0.1256], ["Sr", "6c", 0, 0, 0.376], ["Pt", "6c", 0, 0, 0.2489], ["Au", "3a", 0, 0, 0]]}}, "values": {"formation_energy_eV_per_atom": -0.753, "energy_above_hull_meV_per_atom": 59, "cohesive_energy_eV_per_atom": 3.89, "band_gap_eV": 0.0, "states_at_fermi_level_per_eV_per_atom": 0.61, "unenhanced_sommerfeld_coefficient_mJ_per_K2_per_mol_of_atoms": 1.43, "density_g_per_cm3": 7.66, "volume_Å3_per_atom": 29.05, "magnetic_order": "none", "formation_energy_with_spin_orbit_eV_per_atom": -0.714, "band_gap_with_spin_orbit_eV": 0.0, "states_at_fermi_level_with_spin_orbit_per_eV_per_atom": 0.59, "dimensions_of_bonding": 3, "is_polar": false, "nearest_neighbours_Å": {"Sr–Pt": 3.18, "Sr–Au": 3.21}, "neighbours": {"Sr1": "4 Pt (1 at 3.18 and 3 at 3.20 Å), 1 Au at 3.24 Å and 6 Sr (3 at 3.68 and 3 at 3.70 Å)", "Sr2": "4 Pt (3 at 3.20 and 1 at 3.27 Å), 3 Au at 3.21 Å and 6 Sr (3 at 3.70 and 3 at 3.73 Å)", "Pt": "8 Sr (1 at 3.18, 6 at 3.20 and 1 at 3.27 Å)", "Au": "8 Sr (6 at 3.21 and 2 at 3.24 Å)"}, "shortest_distances_of_other_pairs_Å": {"Pt–Au": 3.72}, "lowest_mixture_of_other_formulas": [{"formula": "Sr3Pt2", "space_group": "R-3", "share_of_atoms": 0.714, "formation_energy_eV_per_atom": -0.808, "structure_is_from": "the Materials Project"}, {"formula": "SrAu", "space_group": "P2_1/m", "share_of_atoms": 0.286, "formation_energy_eV_per_atom": -0.822, "structure_is_from": "the Materials Project"}], "energy_above_that_mixture_meV_per_atom": 59}, "notes_on_the_results": {"notes": ["No lower state came from starting with parallel spins."]}, "run_times": {"relaxation_and_ground_state": ["The learned potential PET-MAD, first guess at the structure, which DFT may not use (7 atoms): 14 s on 4 vCPUs (AMD EPYC).", "Our DFT code, r²SCAN single point, 5 runs (7 atoms): from 7 s (196 k-points, light settings) to 19 s (196 k-points, spin-polarised, light settings) on 4 vCPUs (AMD EPYC), summing to 60 s.", "Our DFT code, r²SCAN relaxation (7 atoms, 196 k-points, 5 steps): 14 s on 4 vCPUs (AMD EPYC).", "Our DFT code, r²SCAN single point with band energies (7 atoms, 256 k-points, bands at 150 k-points): 8 s on 16 vCPUs (AMD EPYC).", "Our DFT code, r²SCAN single point with density of states (7 atoms, 108 k-points, 864-point k-mesh for the density of states): 16 s on 4 vCPUs (AMD EPYC).", "Our DFT code, r²SCAN+SOC single point with density of states (7 atoms, 108 k-points, 864-point k-mesh for the density of states): 17 s on 16 vCPUs (AMD EPYC).", "Together these used 14 vCPU-minutes."]}}